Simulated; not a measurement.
{"capacitor": "A film of polar (Pca2₁) Hf₀.₅Zr₀.₅O₂ (001), 8 cation planes thick, at the polar bulk's lattice, between Si-ended CoSi₂(001) electrodes, with 1/2 O removed and 1/2 F added for each outermost cation at the top face", "model": "It's a periodic stack at 0 K, which starts as one domain with abrupt, coherent interfaces, though the search may move their outermost anions. One slab of the electrode joins the film's top to the next image's bottom, which shorts the capacitor. The cell's area is 26.4 Å², each plane has 2 of the film's cations, and the electrodes are strained onto it. The alloy is one ordered arrangement, with the same composition in every layer, so its gap can differ from a random alloy's. Unless a change is named, the film starts stoichiometric, with each face ending in half of a plane of O, one for each outermost cation. Polarisation is counted from the cubic fluorite's, with every O kept between its two planes of cations.", "method": "Plane-wave PAW DFT in VASP 6.6.1 at 520 eV, with 6 irreducible k-points, Gaussian smearing of 0.15 eV and no spin. For each face the learned potential PET-MAD proposed structures, from a basin-hopping search of the registry and the outermost atoms' places, at one orientation of the electrode. Where it found several low ones, they were ranked by three DFT steps each, in a film of 6 cation planes whose middle was held as in the bulk. The whole stack's atoms and its third cell vector were then relaxed in r²SCAN+rVV10, with PET-MAD proposing the steps. Every other method is a single point on that structure. A barrier is the distance from the Fermi level to the film's band edge, extrapolated to its outermost cations along the straight line of the electrostatic potential at its middle's atoms, whose slope is the field. In a polar (001) fluorite that line is fitted with a tail from each face, which falls to 31% a plane, so its field is the one that the middle would have without the faces' distortions. r²SCAN+rVV10's edges are those of a crystal that repeats the film's middle, on a Γ-centred mesh and without spin–orbit coupling. Each other method's edges are those, moved by its difference from r²SCAN+rVV10 in the bulk. r²SCAN+rVV10, PBEsol, LDA and RPBE, whose gaps are too small, are each self-consistent in the whole stack, as is TASK, whose gap is wider. The values with HSE06's edges keep r²SCAN+rVV10's potential and Fermi level in the stack. The polarisation is the Berry phase of the crystal that repeats the middle, and the displacement field adds the electrons' response to the film's field, by PBEsol's optical permittivity. A layer's offset is null where it lacks a fifth or more of the bulk's anions. A contact is a pair within 1.2 times the sum of its covalent radii, and isn't a bond where anions lie between two metals.", "known_errors": "These ideal interfaces miss our marks against measured ones, which are rough, oxidised and full of defects. Our 52 barriers with HSE06's edges are a mean of 0.6 eV (28%) off, counting three that we couldn't calculate as wholly wrong, and their changes between electrodes 0.47 eV (94%), with 71% of signs right. In GaN the Fermi level always came out too near the valence band, by up to 1.2 eV. In our own tests, HSE06 in the whole stack differed from its edges alone by a mean of 0.15 eV, and by up to 0.7 (25%). An electrode twice as thick moved two stacks' barriers by up to 0.07 eV (3%), and Quantum ESPRESSO matched VASP's PBEsol barriers to a mean of 0.01 eV (under 1%). The barriers' changes on switching also miss our mark. Eight are a mean of 0.7 eV (130%) from measured ones, which is worse than guessing no change. SrRuO₃'s screening length on BaTiO₃ is 2.1 and 3.4 times two measured ones. An electrode twice as thick moved two stacks' changes by 0.05 eV (14 and 10%). The four built-in voltages that we checked against measurements were a mean of 1.3 V (about 190%) off, and two had the wrong sign. These energies have no measured values to be checked against. Faces of nearly the same energy can have very different barriers, and the search can miss a lower one. Between HfO₂, Hf₀.₅Zr₀.₅O₂ and ZrO₂ on one electrode, beyond the usual shift between those films, 30% of the barriers differed by over 0.25 eV (14% of their mean), and the worst by 2.5 eV, which can reverse the change on switching. So such a difference may come from the face that was found, and not from the film or electrode.", "numerical_checks": {"polarised_upwards": "The relaxation took 5 DFT points, and left a largest force of 0.021 eV/Å. With the faces' tails fitted, r²SCAN+rVV10's voltage across the film, as the top's barrier less the bottom's, is 0.24 V, where a plain line gives 0.03. A single point with spin ended with no moment over 0.05 µB. A finer k-mesh moves PBEsol's barriers by up to 0.043 eV (1.1% of its gap), and the voltage across the film from 0.238 to 0.285 V (by 20%).", "polarised_downwards": "The relaxation took 5 DFT points, and left a largest force of 0.022 eV/Å. With the faces' tails fitted, r²SCAN+rVV10's voltage across the film, as the top's barrier less the bottom's, is -0.32 V, where a plain line gives -0.23. A single point with spin ended with no moment over 0.05 µB. A finer k-mesh moves PBEsol's barriers by up to 0.005 eV (0.1% of its gap), and the voltage across the film from -0.314 to -0.309 V (by 2%)."}, "doubts": ["The electrode is strained by up to 5.1%."], "the_film's_bulk": {"lattice": "stress-free", "atoms_in_its_cell": 12, "that_cell's_r²SCAN+rVV10_edges_A": [5.245, 5.035, 5.057], "angles_deg": [90.0, 90.0, 90.0], "gaps_eV": {"r²SCAN+rVV10": 4.59, "PBEsol": 4.03, "LDA": 3.97, "RPBE": 4.14, "TASK": 5.33, "HSE06": 5.75}, "the_polar_phase's_r²SCAN+rVV10_polarisation_across_the_film_uC_per_cm2": 54.7, "its_PBEsol_optical_permittivity": 5.22}, "the_electrodes": {"crystal": "fluorite-type CoSi₂", "face": "Si-ended CoSi₂(001)", "r²SCAN+rVV10_bulk_a_b_c_A": [5.307, 5.307, 5.307], "principal_strains_to_fit_the_film_percent": [-1.2, -5.1], "atomic_planes": 7, "atoms_in_its_first_plane": {"Si": 4}}, "on_switching": {"about": "Each polarity has its own lowest interfaces, so these include any change in their bonding or registry, which a real electrode may not follow. The effective screening length is ε₀ times the barrier's change over the displacement field's, and is negative where that bonding outweighs the imperfect screening.", "the_bottom_electrode": {"electron_barrier_with_the_polarisation_pointing_away_less_towards_it_eV": {"r²SCAN+rVV10": 0.12, "PBEsol": 0.07, "LDA": 0.06, "RPBE": 0.08, "TASK": 0.09, "the_methods_agree_in_sign": "yes", "PBEsol_on_a_finer_k-mesh": 0.07}, "r²SCAN+rVV10_effective_screening_length_A": 0.009}, "the_top_electrode": {"electron_barrier_with_the_polarisation_pointing_away_less_towards_it_eV": {"r²SCAN+rVV10": -0.68, "PBEsol": -0.62, "LDA": -0.62, "RPBE": -0.64, "TASK": -0.77, "the_methods_agree_in_sign": "yes", "PBEsol_on_a_finer_k-mesh": -0.66}, "r²SCAN+rVV10_effective_screening_length_A": -0.052}, "built-in_voltage_as_the_top's_electron_barrier_less_the_bottom's_interpolated_to_no_displacement_field_V": {"r²SCAN+rVV10": -0.04, "PBEsol": -0.04, "LDA": -0.03, "RPBE": -0.04, "TASK": -0.03, "the_methods_agree_in_sign": "too close to tell"}, "mean_of_the_two_electron_barriers_upwards_less_downwards_eV": {"r²SCAN+rVV10": 0.4, "PBEsol": 0.34, "LDA": 0.34, "RPBE": 0.36, "TASK": 0.43, "the_methods_agree_in_sign": "yes"}, "energy_polarised_upwards_less_downwards_J_per_m2": {"r²SCAN+rVV10": -0.19, "PBEsol": -0.12, "LDA": -0.11, "RPBE": -0.15, "the_methods_agree_in_sign": "yes", "PBEsol_on_a_finer_k-mesh": -0.12}, "r²SCAN+rVV10_voltage_on_the_top_electrode_that_would_make_both_equally_stable_to_first_order_V": 0.16}, "what_the_change_does": {"about": "These are against the same capacitor with no change. The changed face was searched afresh, so they include any change in its reconstruction or registry, which can outweigh a small change's own effect. The O goes to O₂ and the F comes from F₂ at 0 K, with no zero-point energy or correction of the molecule's binding.", "without_the_change": "It stays polar, with 101% of the bulk's polarisation across its middle.", "polarised_upwards": {"outcome": "It stays polar, with 105% of the bulk's polarisation across its middle.", "shift_of_the_top's_electron_barrier_eV": {"r²SCAN+rVV10": 0.36, "PBEsol": 0.3, "LDA": 0.31, "RPBE": 0.32, "TASK": 0.4, "the_methods_agree_in_sign": "yes"}, "energy_of_the_change_eV_for_each_atom_replaced": {"r²SCAN+rVV10": 0.23, "PBEsol": 0.4, "LDA": 0.47, "RPBE": 0.31, "the_methods_agree_in_sign": "yes", "PBEsol_on_a_finer_k-mesh": 0.41}}, "polarised_downwards": {"outcome": "It stays polar, with 105% of the bulk's polarisation across its middle.", "shift_of_the_top's_electron_barrier_eV": {"r²SCAN+rVV10": -0.36, "PBEsol": -0.34, "LDA": -0.32, "RPBE": -0.34, "TASK": -0.37, "the_methods_agree_in_sign": "yes"}, "energy_of_the_change_eV_for_each_atom_replaced": {"r²SCAN+rVV10": 0.54, "PBEsol": 0.6, "LDA": 0.65, "RPBE": 0.55, "the_methods_agree_in_sign": "yes", "PBEsol_on_a_finer_k-mesh": 0.62}}}, "polarised_upwards": {"outcome": "It stays polar, with 105% of the bulk's polarisation across its middle.", "between_the_outermost_cation_planes_A": 17.63, "barriers_at_the_bottom_and_top_eV": {"HSE06's edges on r²SCAN+rVV10's line-up": {"for_electrons": [2.04, 2.29], "for_holes": [3.71, 3.46]}, "r²SCAN+rVV10": {"for_electrons": [1.62, 1.87], "for_holes": [2.97, 2.73]}, "PBEsol": {"for_electrons": [1.35, 1.58], "for_holes": [2.68, 2.44]}, "LDA": {"for_electrons": [1.28, 1.52], "for_holes": [2.7, 2.45]}, "RPBE": {"for_electrons": [1.43, 1.67], "for_holes": [2.71, 2.47]}, "TASK": {"for_electrons": [1.97, 2.28], "for_holes": [3.35, 3.05]}, "PBEsol_on_a_finer_k-mesh": {"for_electrons": [1.34, 1.63], "for_holes": [2.68, 2.4]}}, "upward_field_in_the_film_MV_per_cm": {"r²SCAN+rVV10": 1.4, "PBEsol": 1.3, "LDA": 1.4, "RPBE": 1.4, "TASK": 1.7}, "r²SCAN+rVV10_in_the_middle": {"upward_polarisation_of_its_structure_at_no_field_uC_per_cm2": 57.5, "upward_displacement_field_uC_per_cm2": 58.2, "strain_across_the_film_percent": -0.2}, "r²SCAN+rVV10_cation_planes_from_the_bottom": {"height_A": [0.0, 2.52, 5.05, 7.58, 10.1, 12.62, 15.11, 17.63], "cations'_offset_above_their_layer's_anions_A": [null, 0.3, 0.3, 0.3, 0.31, 0.32, 0.31, null], "that_offset_in_the_bulk_A": [0.29, 0.29, 0.29, 0.29, 0.29, 0.29, 0.29, 0.29], "states_at_the_Fermi_level_per_eV_and_cation": [0.046, 0.0049, 0.00019, 1.4e-05, 2.9e-05, 0.00039, 0.0045, 0.12], "cations'_mean_Bader_charge_e": [2.59, 2.67, 2.67, 2.67, 2.67, 2.67, 2.67, 2.31]}, "r²SCAN+rVV10_interfaces": {"bottom": {"outermost_cations_to_the_electrode's_first_plane_A": 2.86, "that_plane's_buckling_A": 0.09, "outermost_non-metals'_heights_beyond_those_cations_A": {"O": [1.23, 1.23]}, "contacts_from_the_film_to_the_electrode": [{"pair": "O–Si", "per_nm2": 7.6, "shortest_and_mean_A": [1.67, 1.67]}, {"pair": "Zr–Si", "per_nm2": 7.6, "shortest_and_mean_A": [3.18, 3.27]}, {"pair": "Hf–Si", "per_nm2": 11.4, "shortest_and_mean_A": [3.22, 3.33]}], "Bader_charge_of_the_electrode's_nearer_half_e_per_nm2": 4.13, "outermost_non-metals'_mean_Bader_charges_e": {"O": -1.5}, "search": "Of 192 structures relaxed on PET-MAD, no other was distinct and low enough to try in DFT."}, "top": {"outermost_cations_to_the_electrode's_first_plane_A": 2.34, "that_plane's_buckling_A": 0.2, "outermost_non-metals'_heights_beyond_those_cations_A": {"F": [-0.21], "O": [0.6]}, "contacts_from_the_film_to_the_electrode": [{"pair": "O–Si", "per_nm2": 3.8, "shortest_and_mean_A": [1.76, 1.76]}, {"pair": "Hf–Si", "per_nm2": 15.1, "shortest_and_mean_A": [2.77, 3.0]}, {"pair": "Zr–Si", "per_nm2": 15.1, "shortest_and_mean_A": [2.89, 2.95]}], "Bader_charge_of_the_electrode's_nearer_half_e_per_nm2": -1.35, "outermost_non-metals'_mean_Bader_charges_e": {"F": -0.8, "O": -1.5}, "search": "PET-MAD relaxed 192 structures, and DFT tried 4. In J/m² over the chosen one they had 0.00, 0.07, 0.21, 0.49 in r²SCAN+rVV10, roughly, and 0.00, 0.08, 0.09, 0.29 on PET-MAD."}}, "r²SCAN+rVV10_structure": {"formula": "O31Zr8Hf8F1Si16Co6", "cell_A": [[0.002, 5.035, 0.0], [-5.245, 0.0, 0.0], [0.181, 2.385, 31.045]], "atoms_x_y_z_A": "Si -3.81 3.85 -5.62; Si -1.19 3.84 -5.61; Si -1.18 1.32 -5.57; Si -3.80 1.33 -5.56; Co -5.13 2.63 -4.15; Co -2.50 0.03 -4.15; Si -1.29 3.75 -2.90; Si -3.92 3.95 -2.90; Si -3.65 1.46 -2.82; Si -1.02 1.20 -2.81; O -4.02 3.98 -1.23; O -1.39 3.71 -1.23; Zr -2.78 2.65 -0.01; Hf -0.16 4.95 0.01; O -1.89 0.94 0.65; O -4.52 1.63 0.67; O -3.86 4.02 1.25; O -1.22 3.60 1.25; Hf -5.06 2.64 2.51; Zr -2.44 5.00 2.52; O -3.30 1.68 3.18; O -0.67 0.94 3.20; O -4.01 4.02 3.77; O -1.36 3.61 3.77; Zr -2.78 2.64 5.05; Hf -0.15 4.98 5.05; O -1.92 0.91 5.70; O -4.55 1.66 5.73; O -3.85 4.02 6.30; O -1.21 3.61 6.31; Hf -5.06 2.65 7.57; Zr -2.44 4.99 7.58; O -3.28 1.69 8.22; O -0.66 0.94 8.25; O -4.00 4.03 8.83; O -1.36 3.61 8.83; Zr -2.77 2.63 10.10; Hf -0.16 4.98 10.10; O -1.94 0.89 10.73; O -4.56 1.67 10.75; O -3.85 4.02 11.36; O -1.21 3.59 11.37; Hf -5.04 2.65 12.61; Zr -2.43 4.97 12.63; O -0.61 0.87 13.18; O -3.26 1.70 13.24; O -3.97 4.02 13.89; O -1.33 3.57 13.92; Hf -0.16 5.02 15.07; Zr -2.79 2.62 15.15; O -1.97 0.82 15.57; O -4.68 1.79 15.65; O -3.94 4.19 16.45; O -1.24 3.66 16.52; F -3.03 2.01 17.43; Hf -4.99 2.78 17.61; Zr -2.42 4.98 17.66; O -0.76 1.11 18.23; Si -3.70 3.67 19.89; Si -1.05 3.73 19.95; Si -0.99 1.18 19.97; Si -3.58 1.16 20.09; Co -2.29 2.46 21.30; Co -4.96 4.96 21.30; Si -3.63 1.20 22.71; Si -3.63 3.71 22.71; Si -1.00 3.71 22.72; Si -1.00 1.19 22.75; Co -2.32 4.96 24.09; Co -4.93 2.47 24.09"}}, "polarised_downwards": {"outcome": "It stays polar, with 105% of the bulk's polarisation across its middle.", "between_the_outermost_cation_planes_A": 17.71, "barriers_at_the_bottom_and_top_eV": {"HSE06's edges on r²SCAN+rVV10's line-up": {"for_electrons": [1.93, 1.61], "for_holes": [3.83, 4.15]}, "r²SCAN+rVV10": {"for_electrons": [1.5, 1.19], "for_holes": [3.09, 3.41]}, "PBEsol": {"for_electrons": [1.28, 0.96], "for_holes": [2.75, 3.07]}, "LDA": {"for_electrons": [1.22, 0.9], "for_holes": [2.76, 3.08]}, "RPBE": {"for_electrons": [1.35, 1.03], "for_holes": [2.79, 3.11]}, "TASK": {"for_electrons": [1.88, 1.51], "for_holes": [3.45, 3.82]}, "PBEsol_on_a_finer_k-mesh": {"for_electrons": [1.27, 0.96], "for_holes": [2.76, 3.07]}}, "upward_field_in_the_film_MV_per_cm": {"r²SCAN+rVV10": -1.8, "PBEsol": -1.8, "LDA": -1.8, "RPBE": -1.8, "TASK": -2.1}, "r²SCAN+rVV10_in_the_middle": {"upward_polarisation_of_its_structure_at_no_field_uC_per_cm2": -57.6, "upward_displacement_field_uC_per_cm2": -58.4, "strain_across_the_film_percent": -0.1}, "r²SCAN+rVV10_cation_planes_from_the_bottom": {"height_A": [0.0, 2.56, 5.07, 7.6, 10.12, 12.65, 15.18, 17.71], "cations'_offset_above_their_layer's_anions_A": [null, -0.29, -0.31, -0.3, -0.3, -0.3, -0.29, null], "that_offset_in_the_bulk_A": [-0.29, -0.29, -0.29, -0.29, -0.29, -0.29, -0.29, -0.29], "states_at_the_Fermi_level_per_eV_and_cation": [0.12, 0.0043, 0.00035, 2.8e-05, 1.5e-05, 0.00021, 0.0061, 0.067], "cations'_mean_Bader_charge_e": [2.29, 2.66, 2.67, 2.67, 2.67, 2.67, 2.67, 2.52]}, "r²SCAN+rVV10_interfaces": {"bottom": {"outermost_cations_to_the_electrode's_first_plane_A": 2.3, "that_plane's_buckling_A": 0.07, "outermost_non-metals'_heights_beyond_those_cations_A": {"O": [0.6, 0.61]}, "contacts_from_the_film_to_the_electrode": [{"pair": "O–Si", "per_nm2": 7.6, "shortest_and_mean_A": [1.73, 1.73]}, {"pair": "Hf–Si", "per_nm2": 15.1, "shortest_and_mean_A": [2.81, 2.95]}, {"pair": "Zr–Si", "per_nm2": 15.1, "shortest_and_mean_A": [2.82, 2.92]}], "Bader_charge_of_the_electrode's_nearer_half_e_per_nm2": 1.49, "outermost_non-metals'_mean_Bader_charges_e": {"O": -1.49}, "search": "PET-MAD relaxed 192 structures, and DFT tried 3. In J/m² over the chosen one they had 0.00, 0.24, 0.01 in r²SCAN+rVV10, roughly, and 0.00, 0.15, 0.22 on PET-MAD."}, "top": {"outermost_cations_to_the_electrode's_first_plane_A": 2.84, "that_plane's_buckling_A": 0.36, "outermost_non-metals'_heights_beyond_those_cations_A": {"F": [1.19], "O": [1.2]}, "contacts_from_the_film_to_the_electrode": [{"pair": "O–Si", "per_nm2": 3.8, "shortest_and_mean_A": [1.7, 1.7]}, {"pair": "F–Si", "per_nm2": 3.8, "shortest_and_mean_A": [1.85, 1.85]}, {"pair": "Zr–Si", "per_nm2": 3.8, "shortest_and_mean_A": [3.02, 3.02]}, {"pair": "Hf–Si", "per_nm2": 7.6, "shortest_and_mean_A": [3.07, 3.19]}], "Bader_charge_of_the_electrode's_nearer_half_e_per_nm2": 2.39, "outermost_non-metals'_mean_Bader_charges_e": {"F": -0.89, "O": -1.5}, "search": "PET-MAD relaxed 192 structures, and DFT tried 4. In J/m² over the chosen one they had 0.00, 0.00, 0.32, 0.38 in r²SCAN+rVV10, roughly, and 0.00, 0.04, 0.23, 0.31 on PET-MAD."}}, "r²SCAN+rVV10_structure": {"formula": "O31Zr8Hf8F1Si16Co6", "cell_A": [[0.002, 5.035, 0.0], [-5.245, 0.0, 0.0], [-1.807, -0.055, 31.041]], "atoms_x_y_z_A": "Co -0.23 2.52 -6.41; Co -2.85 0.01 -6.41; Si -4.17 3.78 -5.05; Si -1.54 3.78 -5.04; Si -4.16 1.27 -5.01; Si -1.55 1.27 -5.01; Co -0.23 5.02 -3.59; Co -2.85 2.55 -3.58; Si -1.57 3.81 -2.34; Si -4.16 3.80 -2.33; Si -1.52 1.27 -2.27; Si -4.17 1.28 -2.27; O -1.58 3.70 -0.61; O -4.22 3.83 -0.60; Zr -2.83 0.21 -0.01; Hf -0.21 2.32 0.01; O -1.33 1.04 1.24; O -3.98 1.48 1.24; O -0.65 3.40 1.92; O -3.27 4.18 1.96; Zr -2.43 2.46 2.56; Hf -5.04 0.07 2.57; O -1.21 1.04 3.80; O -3.86 1.47 3.81; O -4.56 4.15 4.43; O -1.93 3.37 4.45; Zr -2.77 0.09 5.07; Hf -0.15 2.41 5.08; O -1.35 1.05 6.34; O -3.99 1.46 6.34; O -0.65 3.41 6.93; O -3.27 4.16 6.95; Zr -2.43 2.43 7.59; Hf -5.05 0.09 7.60; O -1.20 1.04 8.87; O -3.84 1.46 8.87; O -4.54 4.13 9.44; O -1.91 3.38 9.47; Zr -2.76 0.08 10.12; Hf -0.14 2.42 10.13; O -1.35 1.05 11.40; O -4.00 1.46 11.41; O -0.65 3.42 11.97; O -3.28 4.16 11.99; Zr -2.42 2.44 12.65; Hf -5.05 0.09 12.66; O -1.19 1.06 13.93; O -3.83 1.46 13.95; O -1.90 3.42 14.49; O -4.53 4.13 14.49; Hf -0.13 2.42 15.17; Zr -2.76 0.08 15.20; O -1.35 1.07 16.47; O -4.00 1.54 16.53; O -0.74 3.50 16.90; O -3.35 4.16 17.03; Hf -5.12 0.09 17.66; Zr -2.36 2.56 17.75; O -0.90 1.40 18.90; F -3.50 1.02 18.90; Si -0.56 3.88 20.39; Si -3.22 3.59 20.46; Si -0.82 1.31 20.60; Si -3.47 1.07 20.75; Co -4.69 2.47 21.82; Co -2.01 4.98 21.82; Si -3.35 3.72 23.25; Si -0.72 3.73 23.27; Si -0.73 1.21 23.29; Si -3.35 1.21 23.31"}}, "run_times": ["r²SCAN+rVV10 relaxation of the film's bulk crystal in VASP (12 atoms): 974 s on 32 vCPUs (AMD EPYC).", "r²SCAN+rVV10, PBEsol, LDA, RPBE, TASK band edges of the film's bulk crystal in VASP (12 atoms): 110 s on 32 vCPUs (AMD EPYC).", "HSE06 band edges of the film's bulk crystal in VASP (12 atoms): 2,856 s on 32 vCPUs (AMD EPYC).", "r²SCAN+rVV10 Berry phases and PBEsol optical permittivity of the film's bulk crystal in VASP (12 atoms): 1,084 s on 32 vCPUs (AMD EPYC).", "r²SCAN+rVV10 relaxation of an electrode's bulk crystal in VASP (12 atoms): 708 s on 16 vCPUs (AMD EPYC).", "r²SCAN+rVV10 relaxation and single points of a molecule in VASP, 2 runs (2 atoms): 257 to 313 s each on 16 vCPUs (AMD EPYC).", "search for an interface's structure with the learned potential PET-MAD, 4 runs (46 atoms): 313 to 384 s each on 32 vCPUs (AMD EPYC).", "first relaxation of a capacitor with the learned potential PET-MAD, 14 runs (58 to 70 atoms): 14 to 22 s each on 8 vCPUs (AMD EPYC).", "r²SCAN+rVV10 relaxation of a capacitor in VASP, with steps from PET-MAD, 14 runs (58 to 70 atoms): 584 to 1,420 s each on 32 vCPUs (AMD EPYC, Intel Xeon).", "r²SCAN+rVV10 single point of a capacitor in VASP, with Bader charges by critic2, 3 runs (70 atoms): 381 to 522 s each on 32 vCPUs (AMD EPYC, Intel Xeon).", "PBEsol, LDA, RPBE single points of a capacitor in VASP, 3 runs (70 atoms): 327 to 490 s each on 32 vCPUs (AMD EPYC).", "PBEsol single point of a capacitor in VASP, 3 runs (70 atoms): 232 to 268 s each on 32 vCPUs (AMD EPYC).", "r²SCAN+rVV10 single point of a capacitor with spin in VASP, 3 runs (70 atoms): 682 to 1,090 s each on 32 vCPUs (AMD EPYC, Intel Xeon).", "TASK single point of a capacitor in VASP, 3 runs (70 atoms): 278 to 360 s each on 32 vCPUs (AMD EPYC).", "r²SCAN+rVV10 band edges and Berry phase of a crystal that repeats the film's middle in VASP, 3 runs (12 atoms): 87 to 95 s each on 32 vCPUs (AMD EPYC, Intel Xeon)."]}